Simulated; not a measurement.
{"formula": "Sc2Pd2Al", "space_group": "C2/c", "property": "relaxed structure and formation energy", "method": {"name": "r²SCAN", "program": "dft", "known_error": "On alloys and other crystals with few anions or none in our tests, it missed measured formation enthalpies by 0.05 eV per atom and volumes by 1.5% on average. Its competing phases and elements may have used any of our builds. Put on one zero, their energies agreed within 0.13 meV per atom in nine of ten, but about one magnetic run in fifty ended in another state."}, "notes": ["A learned potential took the relaxation's first steps, and DFT finished it. No distortion of lower symmetry was looked for, except any that an order of spins or orbitals brings, so the crystal may be unstable against one.", "The hull is built from a list of measured and predicted phases of these elements, in the same method. Most of those were relaxed by a learned potential and then loosely by DFT, which in a few left the potential's cell as it was.", "In our tests the cohesive energies of 22 transition metals missed by 0.4 eV per atom on average, and a compound carries its elements' errors in proportion.", "The states at the Fermi level are averaged over about 0.1 eV.", "The formation energy is relative to hcp Sc (ferromagnetic in r²SCAN, unlike the real metal; the moments lower that metal by about 40 meV per Sc atom), fcc Pd (ferromagnetic in r²SCAN, unlike the real metal; the moments lower that metal by about 10 meV per Pd atom) and fcc Al.", "Our list of phases has no other structure of this formula, so none was compared."], "values": {"formation_energy_eV_per_atom": -0.844, "energy_above_hull_meV_per_atom": 55, "cohesive_energy_eV_per_atom": 4.81, "band_gap_eV": 0.0, "states_at_fermi_level_per_eV_per_atom": 0.59, "unenhanced_sommerfeld_coefficient_mJ_per_K2_per_mol_of_atoms": 1.4, "density_g_per_cm3": 6.02, "volume_Å3_per_atom": 18.2, "magnetic_order": "none", "dimensions_of_bonding": 3, "is_polar": false, "nearest_neighbours_Å": {"Pd–Al": 2.54, "Sc–Pd": 2.74}, "neighbours": {"Sc": "6 Pd at 2.74 to 3.05 Å, 4 Al at 3.05 to 3.28 Å and 5 Sc at 3.32 to 3.63 Å", "Pd": "2 Al at 2.54 and 2.57 Å, 2 Pd at 2.61 and 2.84 Å and 6 Sc at 2.74 to 3.05 Å", "Al": "4 Pd (2 at 2.54 and 2 at 2.57 Å) and 8 Sc at 3.05 to 3.28 Å [distorted icosahedron]"}, "lowest_mixture_of_other_formulas": [{"formula": "ScPdAl", "space_group": "Pnma", "share_of_atoms": 0.6, "formation_energy_eV_per_atom": -0.893, "structure_is_by_analogy": true}, {"formula": "ScPd", "space_group": "Pm-3m", "share_of_atoms": 0.4, "formation_energy_eV_per_atom": -0.908, "structure_is_from": "the Materials Project"}], "energy_above_that_mixture_meV_per_atom": 55}, "structure": {"cell": {"a": 9.59, "b": 5.191, "c": 7.584, "beta": 105.41}, "sites": [["Sc", "8f", 0.1523, 0.156, 0.1498], ["Pd", "8f", 0.1278, 0.3622, 0.4983], ["Al", "4e", 0, 0.6829, 0.25]], "relaxed_in": "r²SCAN", "before_relaxation": {"source": "a calculated one from the Alexandria database", "space_group": "C2/c", "cell": {"a": 9.616, "b": 5.263, "c": 7.573, "beta": 105.7}, "sites": [["Sc", "8f", 0.153, 0.1517, 0.1496], ["Pd", "8f", 0.1278, 0.3649, 0.4977], ["Al", "4e", 0, 0.6877, 0.25]]}}, "notes_on_the_results": {"notes": ["No lower state came from starting with parallel or opposed spins."]}, "run_times": {"relaxation_and_ground_state": ["The learned potential PET-MAD, first guess at the structure, which DFT may not use (10 atoms): 10 s on 4 vCPUs (AMD EPYC).", "r²SCAN single point, 2 runs (10 atoms): 9 s (192 k-points, light settings) and 10 s (64 k-points, spin-polarised) on 4 vCPUs (AMD EPYC).", "r²SCAN single point, 9 runs: from 8 s (10 atoms, 192 k-points, spin-polarised, light settings) to 18 s (20 atoms, 96 k-points, spin-polarised, light settings) on 16 vCPUs, summing to 1.7 min.", "r²SCAN relaxation (10 atoms, 200 k-points, 6 steps): 13 s on 16 vCPUs (AMD EPYC).", "r²SCAN single point with band energies (10 atoms, 240 k-points, bands at 356 k-points): 42 s on 16 vCPUs (Intel Xeon).", "Together these used 44 vCPU-minutes."]}}